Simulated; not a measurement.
{"formula": "La2IrO6", "space_group": "P2_1/c", "property": "Mössbauer parameters", "of": {"nucleus": "193Ir"}, "method": {"name": "r²SCAN", "program": "dft", "known_error": "These runs use the DFT code's usual PAW data, as the ground state did."}, "notes": ["The hyperfine field rests on the calculated magnetic order, leaves out its orbital and dipolar parts, which can be as large, and isn't given as a value. It has hardly been tested at this nucleus, and may be several times off.", "Spin–orbit coupling is left out, which can move the gradients at and beside Ir. In our tests it moved some heavy elements' by next to nothing, and Bi's in Bi₂Se₃ by over half.", "The gradients are those of the magnetic state, whose order, uneven filling of the orbitals or slight distortion can give a site a gradient or an asymmetry that the structure's symmetry forbids.", "The gradient at Ir depends on how its open d shell is filled, which spin–orbit coupling, left out here, can change. In our tests on four salts of Fe with nearly degenerate d orbitals, the splittings were mostly 1.6 to 3 times too large.", "Where the asymmetry is near 1, the signs and Vzz's axis say little.", "The remaining notes are on the crystal's structure and ground state.", "With spin–orbit coupling a gap in r²SCAN is usually too narrow, so it needn't be nearer the real one than the gap without.", "The magnetic orders were compared without spin–orbit coupling, which is strong on Ir, and can change which is lowest.", "r²SCAN can choose the wrong magnetic order, or give one to a crystal that really has none."], "caution": "The crystal's structure or ground state is in some doubt; see the notes after the results.", "structure": {"cell": {"a": 5.476, "b": 6.295, "c": 9.063, "beta": 122.34}, "sites": [["La", "4e", 0.2809, 0.0915, 0.7464], ["Ir", "2a", 0, 0, 0], ["O", "4e", 0.1157, 0.0481, 0.238], ["O", "4e", 0.2012, 0.7304, 0.0645], ["O", "4e", 0.3441, 0.1486, 0.0468]], "relaxed_in": "r²SCAN", "starting_structure": "a calculated one from the Alexandria database"}, "values": {"sites": {"Ir": {"isomer_shift_mm_per_s": 0.97, "quadrupole_splitting_mm_per_s": -1.2, "Vzz_1e21_V_per_m2": -6.87, "asymmetry": 0.92, "Vzz_axis": "towards a neighbouring O", "contact_hyperfine_field_T": null}}}, "ground_state": {"method": "r²SCAN", "program": "dft", "energy_above_hull_meV_per_atom": 0, "magnetic_order": "antiferromagnetic"}, "notes_on_the_results": {"notes": ["The parameters are for atoms at rest. Velocities are for the γ ray of 73 keV. The splitting has the sign of eQVzz, for the ground level's tabulated quadrupole moment Q of +751 mb (Stone, IAEA, INDC(NDS)-0833, 2021).", "At Ir the calculation gives a contact hyperfine field of size 87.3 T.", "By Löwdin's projections in the DFT code, Ir's d orbitals hold 6.58 electrons, and dxy + dx²−y² − (dxz + dyz)/2 − dz² is −0.01, with z along the axis of Vzz. These counts move charge from anions to cations, so they compare only between sites with like neighbours, and to about 0.03 electron. A positive imbalance makes Vzz more positive, but uneven p orbitals, which aren't counted, often outweigh it.", "The isomer shift is against Ir metal, from the density at the nucleus by a straight line that is fitted to the measured shifts of 7 sites. So few sites make the known error itself unsure, and five of them are complex ions, which we calculated in salts of our own choice.", "The remaining notes are on the crystal's structure and ground state.", "Without a U, the gap in r²SCAN of a compound with moments on an open d shell can be several times too narrow."]}, "run_times": {"this_property": ["r²SCAN single point with electric field gradients (18 atoms, 140 k-points, spin-polarised): 2.3 min on 4 vCPUs (Intel Xeon).", "r²SCAN single point (18 atoms, 140 k-points, spin-polarised): 44 s on 16 vCPUs (AMD EPYC).", "Together these used 21 vCPU-minutes."]}}